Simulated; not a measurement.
{"formula": "TlCa2AcTe4", "space_group": "P2/m", "property": "refractive index and optical absorption", "method": {"name": "r²SCAN+rVV10 by independent particles, moved to HSE06's gap, without excitons, local fields, phonons or spin–orbit coupling", "program": "dft", "known_error": "In our tests on 54 crystals with direct gaps over 1.2 eV, it missed the refractive index measured below the gap by 3% on average, while Abbe numbers were about a quarter too high, and absorption near the edge was often only half the measured."}, "notes": ["If p, d or f levels of Tl and Te form a band edge, spin–orbit coupling mixes them, which can brighten a weak or forbidden transition, though not one that parity forbids, and can shrink the spread between polarisations.", "The onsets share the error of HSE06's gap. In our tests on 150 semiconductors to which it gave 1 to 4 eV, HSE06 missed the measured gap by 0.3 eV on average, and was up to about 1 eV too narrow in ionic ones.", "Coordinates of k are in the reciprocal axes of the conventional cell.", "The remaining notes are on the crystal's structure and ground state.", "Without spin–orbit coupling, a narrow gap in r²SCAN+rVV10 of a compound of Sb, Te, Hg or Tl can be too wide as well as too narrow."], "caution": "Some of these results are doubtful; see the notes after them.", "structure": {"cell": {"a": 8.031, "b": 4.644, "c": 8.013, "beta": 108.76}, "sites": [["Tl", "1a", 0, 0, 0], ["Ca", "1e", 0.5, 0.5, 0], ["Ca", "1g", 0.5, 0, 0.5], ["Ac", "1f", 0, 0.5, 0.5], ["Te", "2m", 0.2642, 0, 0.7508], ["Te", "2n", 0.2702, 0.5, 0.2633]], "relaxed_in": "r²SCAN+rVV10", "starting_structure": "a calculated one from the Alexandria database"}, "values": {"refractive_index_at_long_wavelengths": 2.67, "electronic_permittivity": 7.14, "refractive_index_at_589_nm": 2.96, "refractive_index_at_589_nm_by_polarisation": {"along b": 2.93, "at 7° from c": 2.94, "nearly perpendicular to the bc plane": 3.0}, "birefringence_at_long_wavelengths": 0.049, "birefringence_at_589_nm": 0.07, "abbe_number": null, "onset_of_direct_absorption_at_1_per_μm_eV": 2.63, "onset_above_band_gap_eV": 1.54, "onset_of_direct_absorption_at_10_per_μm_eV": 3.01, "direct_absorption_at_589_nm_per_μm": 0.42, "efficiency_of_an_ideal_solar_cell_0.5_μm_thick_by_direct_absorption_percent": 7.1}, "ground_state": {"method": "r²SCAN+rVV10", "program": "dft", "energy_above_hull_meV_per_atom": 50, "magnetic_order": "none"}, "notes_on_the_results": {"notes": ["Every transition is moved up by 0.30 eV, which makes the least direct gap 1.68 eV, as in HSE06. The band gap in HSE06 is 1.09 eV, and without phonons nothing is absorbed between the two.", "The transition across r²SCAN+rVV10's least direct gap, at the zone-boundary point k = (0.5, 0, −0.5), is weak: its Kane energy 2|p|²/m is 0.03 eV, as a mean over polarisations. The first transition at that point whose mean Kane energy is 1 eV or more lies 0.99 eV higher.", "Direct absorption that is under 1 per μm, but can still matter in a thick piece, begins at the least direct gap of 1.68 eV.", "Some polarisation reaches 1 per μm at 2.14 eV, and at 2.78 eV all of them do, a spread of 0.63 eV. The first polarisation lies at 52° from a and the last along b, 90° apart.", "Up to 9 eV, the mean ε₂, smoothed by 0.1 eV, has a peak of 15 at 5.0 eV.", "Light of 589 nm lies above the direct gap, so the index there is the real part of a complex one, which we haven't tested and which can change fast with the wavelength. The mean index rises by 0.2810 from 656 to 486 nm, for an Abbe number of 7.0, which doesn't count, since the crystal absorbs at or near those wavelengths.", "Sunlight (AM1.5G) offers 44.4 mA/cm² above the band gap of 1.09 eV, of which a film 500 nm thick on a mirror, with no reflection at its front, absorbs 10.1 by direct transitions. With only the radiative loss of a perfect absorber with that gap, a film's efficiency would be 7.1%. With so indirect a gap a real film also absorbs with a phonon's help, as silicon does, and could be far more efficient.", "Spin–orbit coupling, which is left out, narrows the band gap by 0.06 eV, but hardly changes the least direct one."]}, "run_times": {"this_property": ["HSE06 single point with band energies (8 atoms, 54 k-points, bands at 4 k-points): 34 s on 32 vCPUs (Intel Xeon).", "r²SCAN+rVV10 single point with independent-particle optics, 2 runs (8 atoms, 120 k-points): 89 s (1 k-point for the optics, 36 empty bands) and 33 min (71 empty bands, k·p interpolation between the k-points) on 4 vCPUs (Intel Xeon).", "Together these used 2.6 vCPU-hours."]}}